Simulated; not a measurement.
{"formula": "K3LuSi2O7", "space_group": "P6_3/mmc", "property": "spin–orbit splittings at the band edges", "method": {"name": "r²SCAN with spin–orbit coupling", "program": "dft", "known_error": "In our tests on 11 semiconductors with no atom heavier than tellurium, r²SCAN's split-off energies were typically 5% under the measured ones (in Carrier and Wei, arXiv:cond-mat/0403409), while its gaps are usually too narrow, and its spin splittings have had only one test against measurement (Sakano et al., arXiv:1205.3005)."}, "notes": ["The bands, and so the gap, were made self-consistent with spin–orbit coupling, with no atom moved.", "The crystal has an inversion, which with time reversal keeps every level twofold, so no band's spins are split.", "r²SCAN puts lutetium's filled 4f level too high, so it may form the valence top here or mix into it, where a real crystal's doesn't.", "The remaining notes are on the crystal's structure and ground state.", "The gap in r²SCAN is typically 20 to 30% too narrow, by our tests."], "structure": {"cell": {"a": 5.723, "c": 13.979}, "sites": [["K", "2b", 0, 0, 0.25], ["K", "4f", "1/3", "2/3", 0.5892], ["Lu", "2a", 0, 0, 0], ["Si", "4f", "1/3", "2/3", 0.1318], ["O", "2c", "1/3", "2/3", 0.25], ["O", "12k", 0.1781, 0.3562, 0.0952]], "relaxed_in": "r²SCAN", "starting_structure": "a measured one from the Crystallography Open Database"}, "values": {"r²SCAN_gap_without_the_coupling_eV": 4.19, "r²SCAN_gap_with_the_coupling_eV": 4.19, "valence_top_at": "Γ", "conduction_bottom_at": "Γ", "valence_spin_splitting_meV": 0, "valence_spin_splitting_coefficient_α_eV_Å": 0, "conduction_spin_splitting_meV": 0, "conduction_spin_splitting_coefficient_α_eV_Å": 0}, "ground_state": {"method": "r²SCAN", "program": "dft", "energy_above_hull_meV_per_atom": 0, "magnetic_order": "none"}, "notes_on_the_results": {"notes": ["Without the coupling, neither edge is a threefold level that lies clear of the other bands, so no split-off energy is given."]}, "run_times": {"this_property": ["r²SCAN+SOC single point with band energies (26 atoms, 32 k-points, with a search for the band edges over many further k-points): 20 s on 16 vCPUs (AMD EPYC)."]}}